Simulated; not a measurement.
{"formula": "BaCo(PO4)2", "space_group": "R-3", "property": "effective masses", "method": {"name": "r²SCAN+U without spin–orbit coupling or phonons, as the bare bands' conductivity masses, averaged over each edge's carriers at 300 K", "program": "The DFT code and BoltzTraP2 26.3.1"}, "notes": ["A carrier's mass is the harmonic mean over directions.", "The distance to the next band is the least at one k-point, among the states within 0.1 eV of the edge.", "The masses are averaged over magnetic domains.", "The moments are held in their order, which a real crystal may have lost at 300 K. Another order, even of nearly the same energy, can halve or double a heavy mass.", "Values are capped at 50 mₑ. A heavier mass is only rough, and the interpolation's noise can make it far too light.", "These masses can depend strongly on the U, and with the same U two codes differed by a quarter in one of our tests. Real carriers in such a crystal may hop as small polarons, which are left out.", "The remaining notes are on the crystal's structure and ground state.", "In our tests on oxides, the gap in r²SCAN with a U missed measured ones by 0.5 eV on average, and was about as often too wide as too narrow.", "r²SCAN+U can choose the wrong magnetic order, or give one to a crystal that really has none."], "caution": "Some of these results are doubtful; see the notes after them.", "values": {"electron_mass_mₑ": 16, "electron_masses_by_direction_mₑ": {"in the ab plane": 11, "along c": "over 50"}, "electron_density_of_states_mass_mₑ": 11, "effective_density_of_conduction_states_at_300_K_per_cm3": 9.3e+20, "distance_to_the_next_conduction_band_of_its_spin_eV": 0.2, "hole_mass_mₑ": 7.1, "hole_masses_by_direction_mₑ": {"in the ab plane": 5.4, "along c": 18}, "hole_density_of_states_mass_mₑ": 9.7, "effective_density_of_valence_states_at_300_K_per_cm3": 7.5e+20, "distance_to_the_next_valence_band_of_its_spin_eV": 0.0}, "structure": {"cell": {"a": 4.715, "c": 22.67}, "sites": [["Ba", "3a", 0, 0, 0], ["Co", "3b", 0, 0, 0.5], ["P", "6c", 0, 0, 0.2346], ["O", "6c", 0, 0, 0.3018], ["O", "18f", 0.0042, 0.3696, 0.8817]], "relaxed_in": "r²SCAN+U (U = 2.3 eV on Co)", "starting_structure": "a calculated one from the Alexandria database"}, "ground_state": {"method": "r²SCAN+U", "program": "dft", "energy_above_hull_meV_per_atom": 91, "magnetic_order": "antiferromagnetic"}, "notes_on_the_results": {"notes": ["Electrons: 10.9 mₑ in the ab plane and 680 along c, with a harmonic mean of 16.3. Their density-of-states mass, with all bands and valleys, is 11.1 mₑ. At the edge's own wavevector, the next band of its spin lies 0.29 eV higher. Among the states within 0.1 eV of the edge, that vertical distance falls to about 0.20 eV.", "The gap of these bands, 1.39 eV, is well under HSE06's, 2.50, but HSE06 can overstate the gaps of such compounds, so either may be the nearer.", "The magnetic cell is twice as large as the crystal's primitive cell. That folds the bands, so the next band can be the same one, brought from another wavevector."], "on_the_method": {"known_error": "We have no test on magnets or on bands as narrow as its electrons' and holes', whose masses depend strongly on the functional and the U, and whose real carriers often hop as small polarons."}}, "run_times": {"this_property": ["r²SCAN+U single point with band energies, 6 runs (24 atoms, 128 k-points, spin-polarised): from 27 s (bands at 1 k-point) to 3.1 min (bands at 320 k-points) on 16 vCPUs (AMD EPYC), summing to 9.3 min.", "BoltzTraP2, band interpolation and Boltzmann transport (24 atoms, 22 bands, 432 irreducible k-points): 11 s on 4 vCPUs (Intel Xeon).", "Together these used 2.5 vCPU-hours."]}}